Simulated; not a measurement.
{"formula": "HfZrO4", "space_group": "Cmmm", "property": "Seebeck coefficient against doping and temperature", "of": {"carriers": "holes"}, "method": {"name": "Boltzmann equation at a constant relaxation time, on r²SCAN's bands with spin–orbit coupling", "program": "The DFT code and BoltzTraP2 26.3.1", "known_error": "In our only tests with gaps over 1 eV in r²SCAN, on three oxides and TiCoSb, whose gaps reach 2.2 eV, it fell short of all 14 measured coefficients, typically by a third."}, "notes": ["BoltzTraP2 interpolated the bands from 361 k-points that symmetry leaves distinct, and misses further points near the edges by about 1 meV.", "Each mass is that of one parabolic band with as many holes and the same conductivity or Seebeck coefficient.", "The values without an axis are for grains of all orientations side by side.", "While one sign of carrier conducts, the coefficient depends on how the relaxation time changes with energy, and not on its length. The second set of values has scattering in proportion to the density of states, which in doped crystals missed measurements by more, nearly always falling short, and sometimes had the wrong sign.", "Doping only moves the Fermi level in the static crystal's bands, which is crude at 10²¹ per cm³. Phonon drag and polarons are left out, and whether the crystal can be so doped or so heated isn't calculated.", "The remaining notes are on the crystal's structure and ground state.", "The gap in r²SCAN is typically 20 to 30% too narrow, by our tests."], "caution": "Some of these results are doubtful; see the notes after them.", "values": {"net_doping_per_cm3": [1e+18, 1e+19, 1e+20, 1e+21], "seebeck_coefficient_microvolt_per_K": {"300 K": [582, 384, 195, 58], "600 K": [671, 473, 278, 111], "900 K": [730, 532, 336, 160]}, "seebeck_coefficient_with_scattering_by_density_of_states_microvolt_per_K": {"300 K": [533, 337, 154, 33], "600 K": [621, 423, 230, 67], "900 K": [670, 472, 276, 97]}, "seebeck_coefficient_by_axis_microvolt_per_K": {"a": {"300 K": [581, 383, 194, 57], "600 K": [670, 472, 277, 109], "900 K": [728, 530, 334, 159]}, "b": {"300 K": [581, 384, 194, 58], "600 K": [671, 473, 278, 111], "900 K": [730, 532, 336, 162]}, "c": {"300 K": [584, 386, 197, 60], "600 K": [673, 475, 280, 112], "900 K": [732, 534, 338, 161]}}, "conductivity_over_relaxation_time_1e18_per_ohm_m_s": {"300 K": [0.014, 0.14, 1.4, 13], "600 K": [0.014, 0.14, 1.4, 13], "900 K": [0.013, 0.13, 1.3, 12]}, "conductivity_over_relaxation_time_by_axis_1e18_per_ohm_m_s": {"a": {"300 K": [0.015, 0.15, 1.5, 14], "600 K": [0.014, 0.14, 1.4, 13], "900 K": [0.014, 0.14, 1.3, 13]}, "b": {"300 K": [0.014, 0.14, 1.4, 13], "600 K": [0.014, 0.14, 1.4, 13], "900 K": [0.013, 0.13, 1.3, 12]}, "c": {"300 K": [0.013, 0.13, 1.3, 13], "600 K": [0.013, 0.13, 1.3, 12], "900 K": [0.012, 0.12, 1.2, 12]}}, "fermi_level_below_the_valence_band_top_eV": {"300 K": [-0.11, -0.05, 0.02, 0.18], "600 K": [-0.28, -0.16, -0.03, 0.16], "900 K": [-0.46, -0.28, -0.1, 0.13]}, "conductivity_mass_in_electron_masses": {"300 K": [2.0, 2.0, 2.0, 2.1], "600 K": [2.1, 2.1, 2.1, 2.2], "900 K": [2.2, 2.2, 2.2, 2.3]}, "seebeck_mass_in_electron_masses": {"300 K": [2.0, 2.0, 2.0, 2.0], "600 K": [2.0, 2.0, 2.0, 2.0], "900 K": [2.1, 2.1, 2.1, 2.2]}, "highest_power_factor_over_relaxation_time_1e10_W_per_m_K2_s": {"300 K": 5.8, "600 K": 16, "900 K": 32}, "doping_at_that_power_factor_per_cm3": {"300 K": 2e+20, "600 K": 7e+20, "900 K": 1e+21}, "seebeck_coefficient_at_that_power_factor_microvolt_per_K": {"300 K": 137, "600 K": 134, "900 K": 160}, "gap_of_these_bands_eV": 4.2}, "structure": {"cell": {"a": 6.856, "b": 6.871, "c": 3.239}, "sites": [["Hf", "2a", 0, 0, 0], ["Zr", "2c", 0.5, 0, 0.5], ["O", "4g", 0.3043, 0, 0], ["O", "4j", 0, 0.1935, 0.5]], "relaxed_in": "r²SCAN", "starting_structure": "a calculated one from the Materials Project"}, "ground_state": {"method": "r²SCAN", "program": "dft", "energy_above_hull_meV_per_atom": 52, "magnetic_order": "none"}, "notes_on_the_results": {"notes": ["The bands have a gap of 4.20 eV, against a gap of 4.20 eV without spin–orbit coupling.", "Within 0.3 eV of their top, the valence bands have maxima at Γ (one valley).", "The highest power factor is sought among the dopings of 10¹⁷ to 10²¹ per cm³ that give the coefficient the carriers' own sign, and leave the Fermi level within 0.5 eV of the gap. At 900 K it is still rising at one of those limits.", "The remaining notes are on the crystal's structure and ground state.", "Another structure of this formula, one from the Materials Project in space group I4_1md, lies 15 meV per atom below the crystal."]}, "run_times": {"this_property": ["r²SCAN+SOC single point with band energies, 3 runs (6 atoms, 128 k-points): from 11 s (bands at 97 k-points) to 20 s (bands at 222 k-points) on 16 vCPUs (AMD EPYC), summing to 48 s.", "BoltzTraP2, band interpolation and Boltzmann transport (6 atoms, 8 bands, 361 irreducible k-points): 12 s on 4 vCPUs (AMD EPYC).", "BoltzTraP2, band interpolation and search for valleys (6 atoms, 8 bands, 361 irreducible k-points): 6 s on 4 vCPUs (AMD EPYC).", "Together these used 14 vCPU-minutes."]}}